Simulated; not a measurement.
{"formula": "HfSnF6", "space_group": "C2/m", "property": "relaxed structure and formation energy", "method": {"name": "r²SCAN", "program": "dft", "known_error": "On oxides and halides in our tests, it missed measured formation enthalpies by 0.07 eV per atom and volumes by 1% on average. Its competing phases and elements may have used any of our builds. Put on one zero, their energies agreed within 0.13 meV per atom in nine of ten, but about one magnetic run in fifty ended in another state."}, "notes": ["The values with spin–orbit coupling rest on a further run, with no atom moved. All the others leave it out.", "The hull is built from a list of measured and predicted phases of these elements, in the same method. Most of those were relaxed by a learned potential and then loosely by DFT, which in a few left the potential's cell as it was.", "In our tests the cohesive energies of 22 transition metals missed by 0.4 eV per atom on average, and a compound carries its elements' errors in proportion.", "A label such as F1 counts that element's sites, in the structure's order.", "The formation energy is relative to hcp Hf, grey Sn and F₂ molecules.", "The gap of a halide in r²SCAN is typically 25 to 35% too narrow, by our tests.", "With spin–orbit coupling a gap in r²SCAN is usually too narrow, so it needn't be nearer the real one than the gap without."], "caution": "Some of these results are doubtful; see the notes after them.", "values": {"formation_energy_eV_per_atom": -3.377, "energy_above_hull_meV_per_atom": 75, "cohesive_energy_eV_per_atom": 5.24, "band_gap_eV": 4.94, "gap_is_direct": false, "least_direct_gap_eV": 4.95, "density_g_per_cm3": 4.16, "volume_Å3_per_atom": 20.52, "magnetic_order": "none", "formation_energy_with_spin_orbit_eV_per_atom": -3.369, "band_gap_with_spin_orbit_eV": 4.81, "least_direct_gap_with_spin_orbit_eV": 4.82, "dimensions_of_bonding": 3, "is_polar": false, "nearest_neighbours_Å": {"Hf–F": 2.0, "Sn–F": 2.4}, "neighbours": {"Hf": "6 F (4 at 2.00 and 2 at 2.01 Å) [HfF₆ octahedron]", "Sn": "6 F at 2.40 Å [SnF₆ octahedron]", "F1": "1 Hf at 2.01 Å and 1 Sn at 2.40 Å (Hf–F–Sn 157°)", "F2": "1 Hf at 2.00 Å and 1 Sn at 2.40 Å (Hf–F–Sn 164°)"}, "lowest_mixture_of_other_formulas": [{"formula": "HfF4", "space_group": "P4_2/m", "share_of_atoms": 0.625, "formation_energy_eV_per_atom": -4.076, "structure_is_by_analogy": true}, {"formula": "SnF2", "space_group": "Pbcn", "share_of_atoms": 0.375, "formation_energy_eV_per_atom": -2.406, "structure_is_from": "our own calculations"}], "energy_above_that_mixture_meV_per_atom": 73}, "structure": {"cell": {"a": 10.568, "b": 6.23, "c": 6.101, "beta": 125.18}, "sites": [["Hf", "2a", 0, 0, 0], ["Sn", "2d", 0, 0.5, 0.5], ["F", "4i", 0.2268, 0, 0.1563], ["F", "8j", 0.0351, 0.2275, 0.262]], "relaxed_in": "r²SCAN", "before_relaxation": {"source": "a calculated one from the Alexandria database", "space_group": "C2/m", "cell": {"a": 8.24, "b": 6.64, "c": 5.526, "beta": 113.25}, "sites": [["Hf", "2a", 0, 0, 0], ["Sn", "2d", 0, 0.5, 0.5], ["F", "4i", 0.2567, 0, 0.0592], ["F", "8j", 0.0615, 0.2123, 0.2817]]}}, "notes_on_the_results": {"notes": ["DFT reaches this structure both by itself and after a learned potential has taken the relaxation's first steps. No distortion of lower symmetry was looked for, except any that an order of spins or orbitals brings, so the crystal may be unstable against one.", "The crystal's relaxation moved far from the starting structure.", "Through its 6 F, Hf shares corners with 6 Sn. Through its 6 F, Sn shares corners with 6 Hf.", "The crystal lies 75 meV per atom above another structure of this formula, one built by analogy with a form of ZrSnF₆, in space group P2/c. That structure has a formation energy of −3.451 eV per atom and 13.9 Å³ per atom, and is listed with 16 atoms in its primitive cell. On its own mesh of k-points, that structure's gap is 4.4 eV in r²SCAN.", "The HfF₄ in the mixture lies 6 meV per atom below a measured form, which is in space group C2/c (COD 1539700).", "The SnF₂ in the mixture lies 4 meV per atom below a measured form, which is in space group C2/c (COD 1523455).", "No moments survive from a start with parallel spins.", "The band gap is indirect, from the zone-boundary point k = (0.5, 0.5, 0) to the zone-boundary point k = (1, 0, −0.5). The least direct gap lies at the zone-boundary point k = (1, 0, −0.5). Here k is in the reciprocal axes of the conventional cell."]}, "run_times": {"relaxation_and_ground_state": ["The learned potential PET-MAD, first guess at the structure, which DFT may not use (8 atoms): 13 s on 4 vCPUs (AMD EPYC).", "r²SCAN single point, 4 runs (8 atoms): from 5 s (48 k-points) to 11 s (6×6×6 k-mesh) on 4 vCPUs (AMD EPYC), summing to 35 s.", "r²SCAN relaxation, 3 runs (8 atoms): from 7 s (48 k-points, 2 steps) to 21 s (45 k-points, 10 steps) on 4 vCPUs (AMD EPYC), summing to 47 s.", "r²SCAN single point with band energies, 2 runs (8 atoms, 60 k-points): 8 s (bands at 44 k-points) and 22 s (bands at 134 k-points) on 4 vCPUs (AMD EPYC).", "r²SCAN+SOC single point with band energies (8 atoms, 48 k-points, bands at 8 k-points): 18 s on 4 vCPUs (AMD EPYC).", "r²SCAN+SOC single point with band energies (8 atoms, 48 k-points, with a search for the band edges over many further k-points): 7 s on 16 vCPUs (AMD EPYC).", "Together these used 11 vCPU-minutes."]}}